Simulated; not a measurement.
{"formula": "EuNi(OH)2Cl2", "space_group": "P3m1", "property": "relaxed structure and formation energy", "method": {"name": "r²SCAN+U+rVV10 (U = 2.4 eV on Ni)", "program": "dft", "known_error": "On oxides and halides with a U in our tests, it missed measured formation enthalpies by 0.03 eV per atom and volumes by 2% on average. Its competing phases and elements may have used any of our builds. Put on one zero, their energies agreed within 0.13 meV per atom in nine of ten, but about one magnetic run in fifty ended in another state."}, "notes": ["A learned potential took the relaxation's first steps, and DFT finished it. No distortion of lower symmetry was looked for, except any that an order of spins or orbitals brings, so the crystal may be unstable against one.", "The hull is built from a list of measured and predicted phases of these elements, in the same method. Most of those were relaxed by a learned potential and then loosely by DFT, which in a few left the potential's cell as it was.", "The energies of the metals with a U, and of O₂, F₂ and Cl₂, each have a shift that is fitted to measured formation enthalpies.", "The formation energy leaves out zero-point energy, which matters with so much hydrogen.", "A label such as O1 counts that element's sites, in the structure's order.", "Our list of phases has no other structure of this formula, so none was compared.", "r²SCAN can make the volume of a compound of divalent Eu 5% too small.", "r²SCAN+U+rVV10 can choose the wrong magnetic order, or give one to a crystal that really has none."], "caution": "Some of these results are doubtful; see the notes after them.", "values": {"formation_energy_eV_per_atom": -1.598, "energy_above_hull_meV_per_atom": 183, "band_gap_eV": 0.0, "states_at_fermi_level_per_eV_per_atom": 0.76, "unenhanced_sommerfeld_coefficient_mJ_per_K2_per_mol_of_atoms": 1.8, "density_g_per_cm3": 4.46, "volume_Å3_per_atom": 14.7, "magnetic_order": "ferrimagnetic", "kind_of_order_is_decided_in_this_method": false, "net_moment_μB_per_formula_unit": 5.0, "dimensions_of_bonding": 2, "is_polar": true, "nearest_neighbours_Å": {"O–H": 0.97, "Ni–O": 2.22, "Eu–O": 2.34, "Ni–Cl": 2.53, "H–Cl": 2.6}, "neighbours": {"Eu": "3 O at 2.34 Å and 3 Cl at 2.85 Å [EuO₃Cl₃ octahedron, angles 79 to 102°; 1 more Cl at 3.54 Å]", "Ni": "3 O at 2.22 Å and 3 Cl at 2.53 Å", "O1": "1 H at 0.97 Å and 3 Eu at 2.34 Å", "O2": "1 H at 0.97 Å and 3 Ni at 2.22 Å", "H1 and H2": "1 O at 0.97 Å, facing 3 Cl at 2.60 to 2.70 Å (O–H···Cl 126 to 129°)", "Cl1": "3 Ni at 2.53 Å", "Cl2": "3 H at 2.70 Å (bonded to other atoms) and 3 Eu at 2.85 Å"}, "shortest_distances_of_other_pairs_Å": {"Eu–Eu": 3.64, "Ni–Ni": 3.64}, "lowest_mixture_of_other_formulas": [{"formula": "Ni2(OH)3Cl", "space_group": "R-3m", "share_of_atoms": 0.409, "formation_energy_eV_per_atom": -1.167, "structure_is_by_analogy": true}, {"formula": "Eu(OH)2Cl", "space_group": "P2_1/m", "share_of_atoms": 0.341, "formation_energy_eV_per_atom": -2.079, "structure_is_by_analogy": true}, {"formula": "Eu6Cl13", "space_group": "C2/c", "share_of_atoms": 0.216, "formation_energy_eV_per_atom": -2.754, "structure_is_by_analogy": true}, {"formula": "Ni", "share_of_atoms": 0.034}], "energy_above_that_mixture_meV_per_atom": 183}, "structure": {"cell": {"a": 3.635, "c": 10.276}, "sites": [["Eu", "1a", 0, 0, 0], ["Ni", "1b", "1/3", "2/3", 0.4825], ["O", "1c", "2/3", "1/3", 0.1011], ["O", "1c", "2/3", "1/3", 0.553], ["H", "1c", "2/3", "1/3", 0.1954], ["H", "1c", "2/3", "1/3", 0.6472], ["Cl", "1a", 0, 0, 0.3449], ["Cl", "1b", "1/3", "2/3", 0.8126]], "relaxed_in": "r²SCAN+U+rVV10 (U = 2.4 eV on Ni)", "before_relaxation": {"source": "a calculated one from the Open Quantum Materials Database", "space_group": "P3m1", "cell": {"a": 3.562, "c": 10.483}, "sites": [["Eu", "1a", 0, 0, 0], ["Ni", "1b", "1/3", "2/3", 0.4998], ["O", "1c", "2/3", "1/3", 0.1011], ["O", "1c", "2/3", "1/3", 0.5706], ["H", "1c", "2/3", "1/3", 0.1941], ["H", "1c", "2/3", "1/3", 0.6642], ["Cl", "1a", 0, 0, 0.3617], ["Cl", "1b", "1/3", "2/3", 0.8178]]}}, "notes_on_the_results": {"notes": ["The states at the Fermi level are averaged over about 0.1 eV. Its bands overlap so little that this average may be what gives it most of them, so they and the Sommerfeld coefficient are only rough.", "Through its 3 O and 3 Cl, Eu shares edges with 6 Eu. Through its 3 O and 3 Cl, Ni shares edges with 6 Ni.", "The strongest bonds, judged by their lengths, form layers, and the shortest contact between those is H–Cl at 2.60 Å. Between atoms other than H it is O–Cl at 3.27 Å.", "The formation energy is relative to distorted bcc Eu (antiferromagnetic in r²SCAN+rVV10), Ni's fitted energy, O₂'s fitted energy, H₂ molecules and Cl₂'s fitted energy.", "The lowest calculated mixture of competing phases rests on the fitted energy of Ni, with which that metal's compounds are usually off by 0.1 eV for each of its atoms, and seldom by over 0.3. Alloys and other metal-rich compounds of Ni are left out in r²SCAN+U+rVV10, and one of them might lower the mixture.", "The magnetic order is undecided, since the lowest states are too close to rank with confidence.", "The starting structure's symmetry leaves electrons in a partly filled degenerate level, so strains that split it were tried too, and led to this state.", "Occupations of the d shells' natural orbitals, out of 1 for each spin, with U = 2.4 eV on Ni: Ni, majority 1.00 × 5 and minority 1.00 × 3, 0.16 × 2.", "The electrons with a U may settle in several states, and this is the lowest that a search found in this cell.", "Any gap is under 0.05 eV, as the valence and conduction bands touch or nearly do. They are at most 0.02 eV apart. r²SCAN puts europium's filled 4f states too high, which often closes a gap, and then makes its magnetic order unreliable. In that functional the crystal's electrons nearly fill whole bands, so the real one may well be a semiconductor."]}, "run_times": {"relaxation_and_ground_state": ["The learned potential PET-OMat, first guess at the structure, which DFT may not use (8 atoms): 7 s on 4 vCPUs (Intel Xeon).", "r²SCAN+U+rVV10 single point, 12 runs (8 atoms, spin-polarised): from 10 s (144 k-points) to 41 s (192 k-points, light settings) on 4 vCPUs (Intel Xeon), summing to 4.4 min.", "r²SCAN+U+rVV10 single point, 5 runs (spin-polarised, light settings): from 7 s (16 atoms, 144 k-points) to 65 s (32 atoms, 72 k-points) on 16 vCPUs, summing to 2.1 min.", "r²SCAN+U+rVV10 search for the lowest filling of the orbitals, 2 runs (8 atoms, spin-polarised, light settings): 62 s (30 k-points) and 95 s (36 k-points) on 4 vCPUs (Intel Xeon).", "r²SCAN+U+rVV10 relaxation, 9 runs (spin-polarised): from 9 s (8 atoms, 882 k-points, 2 steps) to 49 s (8 atoms, 336 k-points, 8 steps) on 16 vCPUs, summing to 4.5 min.", "r²SCAN+U+rVV10 single point, 2 runs (16 atoms, 144 k-points, spin-polarised, light settings): 31 to 62 s each on 16 vCPUs.", "r²SCAN+U+rVV10 single point with band energies, 2 runs (8 atoms, 768 k-points, spin-polarised): 16 s (bands at 37 k-points) and 29 s (bands at 483 k-points) on 16 vCPUs (AMD EPYC).", "Together these used 2.8 vCPU-hours."]}}